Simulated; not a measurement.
{"material": "AlN with La on 16.7% of the cation sites, with the dopants filling adjacent basal planes in turn, stress-free", "wanted": "its permittivity, stiffness and piezoelectric constants", "series": ["AlN with 8 La on cation sites, in a cell of 48 formula units, stress-free: the dopants' arrangement changes", "AlN with 8 X on cation sites, in a cell of 48 formula units, with the dopants filling adjacent basal planes in turn, stress-free: the element X changes", "AlN with n La on cation sites, in a cell of 48 formula units, with the dopants filling adjacent basal planes in turn, stress-free: the number n changes"], "method": "Plane-wave PAW DFT in our DFT code, at 0 K, in a neutral periodic cell of 48 formula units, Al40La8N48, with a smooth cutoff centred at 570 eV (510 in HSE06). Structures were searched with the learned potential PET-MAD, and relaxed on the forces of r²SCAN+rVV10. The cell's a and c are relaxed, and it keeps its hexagonal shape. Values in r²SCAN, PBEsol, LDA and HSE06 are each relaxed again in that functional, on its own lattice. Gaps are between the last filled and the first empty level on four k-points that include Γ, after a search for lower electronic states. Optical permittivities and Born charges are by perturbation theory, on k-points that our DFT code refines. The ions' harmonic response, the stiffness and the Berry phases are by finite differences on the k-point (¼, ¼, ¼), and in HSE06 on those four points.", "definitions": "Permittivities are relative and at fixed strain, stiffnesses are at fixed field, and piezoelectric constants are the proper ones. All are those of one domain, with no part from moving walls, hopping defects or a change of phase. Axis 3 is c, from a cation to the anion that it bonds along c, and the tensors are averaged about it. d33f = e33/C33 and e31f = e31 − e33·C13/C33 are a clamped film's, kt² = e33²/(e33² + ε₀·ε33·C33), and the sound speed is the longitudinal one at open circuit. The effective polar frequency is that at which one vibration with all the Born charges' strength would give the ions' part of the permittivity. The shifts are means along axis 3, for a field or a strain along it, and linearity is tested only there. Coordinations are Hoppe's effective ones.", "known_errors": ["Mean errors of r²SCAN+rVV10 against measurements at room temperature, with marks that were set beforehand: undoped wurtzites' stiffness, 5% on 15 values (mark 10%); undoped wurtzites' piezoelectric constants, 17% on 6 values (mark 20%); undoped wurtzites' static permittivity, 8% on 5 values (mark 15%); AlScN's stiffness, 5% on 14 values (mark 10%) and 8% on 6 changes with doping (mark 50%); AlScN's piezoelectric constants e, 10% on 11 values (mark 20%) and 22% on 2 changes with doping (mark 50%); AlScN's piezoelectric constants d, 13% on 7 values (mark 30%); d33 in wurtzite alloys other than AlScN, 57% on 4 values (mark 30%), which misses; their gain in d33, 37% on 6 changes with doping (mark 50%); AlN alloys' coupling, 36% on 7 values (mark 30%) and 65% on 2 changes with doping (mark 50%), which misses; AlN alloys' sound speed, 6% on 5 values (mark 7%) and 20% on 3 changes with doping (mark 50%); AlN alloys' static permittivity, 19% on 8 values (mark 20%); wurtzites' optical permittivity, 12% on 11 values (mark 10%) and 37% on 5 changes with doping (mark 50%), which misses.", "For AlN and its alloys alone, the sizes were off by these amounts: static permittivity −35 to +15% (9 values); constants e −13 to +24% (14 values); constants d −22 to +28% (9 values); coupling −4 to +94% (7 values); stiffness −16 to +14% (19 values); optical permittivity −6 to −3% (3 values).", "Most alloys' measured values are films' or resonators', and laboratories differ by up to about half, so that error may not all be the method's. Strained films, GaN's piezoelectric constants and hosts other than AlN, GaN and ZnO weren't checked against measurements.", "Against denser k-meshes, in three alloys, the semilocal permittivities, stiffnesses and e33 moved by 0.2% at most, and the shears' e by under 2%.", "In 8 polar cells VASP, along our DFT code's patterns of shifts, differed on average by 12.6% in the ions' part of ε33, 1.2% in e33 and 0.3% in C33.", "In 12 nitride alloys, the standard deviation between two or three quasi-random arrangements was 0 to 8% in e33, 1 to 12% in d33f and 0 to 5% in ε33."], "doubts": ["Some of these results are doubtful; see the notes after them."], "phases": {"wurtzite": {"static_permittivity_33": {"r²SCAN+rVV10": 12.56, "r²SCAN": 12.69, "PBEsol": 13.36, "LDA": 13.09, "HSE06": 12.32}, "static_permittivity_11": {"r²SCAN+rVV10": 12.19, "r²SCAN": 12.14, "PBEsol": 12.91, "LDA": 12.79, "HSE06": 11.71}, "optical_permittivity_33": {"r²SCAN+rVV10": 5.16, "r²SCAN": 5.14, "PBEsol": 5.68, "LDA": 5.59, "HSE06": 4.93}, "optical_permittivity_11": {"r²SCAN+rVV10": 5.55, "r²SCAN": 5.51, "PBEsol": 6.16, "LDA": 6.12, "HSE06": 5.21}, "e33_C_per_m2": {"r²SCAN+rVV10": 1.33, "r²SCAN": 1.22, "PBEsol": 1.51, "LDA": 1.62, "HSE06": 1.22}, "e31_C_per_m2": {"r²SCAN+rVV10": -0.48, "r²SCAN": -0.47, "PBEsol": -0.5, "LDA": -0.53, "HSE06": -0.47}, "e15_C_per_m2": {"r²SCAN+rVV10": -0.75, "r²SCAN": -0.71, "PBEsol": -0.7, "LDA": -0.72, "HSE06": -0.7}, "d33_pm_per_V": {"r²SCAN+rVV10": 6.9, "r²SCAN": 6.4, "PBEsol": 8.5, "LDA": 8.7, "HSE06": 6.4}, "d31_pm_per_V": {"r²SCAN+rVV10": -3.0, "r²SCAN": -2.8, "PBEsol": -3.6, "LDA": -3.7, "HSE06": -2.8}, "d15_pm_per_V": {"r²SCAN+rVV10": -47.4, "r²SCAN": -37.0, "PBEsol": -36.8, "LDA": -39.2, "HSE06": -33.8}, "d33f_pm_per_V": {"r²SCAN+rVV10": 4.73, "r²SCAN": 4.39, "PBEsol": 5.69, "LDA": 5.83, "HSE06": 4.36}, "e31f_C_per_m2": {"r²SCAN+rVV10": -0.97, "r²SCAN": -0.91, "PBEsol": -1.09, "LDA": -1.17, "HSE06": -0.92}, "thickness_coupling_kt2_percent": {"r²SCAN+rVV10": 5.4, "r²SCAN": 4.5, "PBEsol": 6.8, "LDA": 7.5, "HSE06": 4.7}, "C33_GPa": {"r²SCAN+rVV10": 282, "r²SCAN": 278, "PBEsol": 266, "LDA": 277, "HSE06": 279}, "C11_GPa": {"r²SCAN+rVV10": 285, "r²SCAN": 285, "PBEsol": 267, "LDA": 279, "HSE06": 285}, "C12_GPa": {"r²SCAN+rVV10": 120, "r²SCAN": 116, "PBEsol": 116, "LDA": 124, "HSE06": 118}, "C13_GPa": {"r²SCAN+rVV10": 104, "r²SCAN": 101, "PBEsol": 103, "LDA": 109, "HSE06": 103}, "C44_GPa": {"r²SCAN+rVV10": 16, "r²SCAN": 19, "PBEsol": 19, "LDA": 18, "HSE06": 21}, "sound_speed_along_c_km_per_s": {"r²SCAN+rVV10": 8.45, "r²SCAN": 8.38, "PBEsol": 8.28, "LDA": 8.39, "HSE06": 8.39}, "gap_eV": {"r²SCAN+rVV10": 1.94, "r²SCAN": 1.97, "PBEsol": 1.52, "LDA": 1.53, "HSE06": 2.78}, "lattice_constants_A": {"r²SCAN+rVV10": [3.222, 5.289], "r²SCAN": [3.228, 5.297], "PBEsol": [3.228, 5.28], "LDA": [3.201, 5.243], "HSE06": [3.227, 5.278]}, "what_explains_them_in_r²SCAN+rVV10": {"c_over_a": 1.642, "mean_u": 0.3787, "least_and_most_buckling_of_a_column_A": [0.45, 0.78], "volume_per_cation_site_A3": 23.78, "density_g_per_cm3": 4.165, "by_element": {"Al": {"coordination": 3.9, "bond_A": 1.919, "bader_charge_e": 2.49, "born_charge_11_33_e": [2.59, 2.87], "shift_against_N_pm_per_MV_per_cm": 0.31, "shift_against_N_pm_per_percent_of_strain": 0.69}, "La": {"coordination": 3.7, "bond_A": 2.258, "bader_charge_e": 1.69, "born_charge_11_33_e": [4.1, 3.1], "shift_against_N_pm_per_MV_per_cm": 0.35, "shift_against_N_pm_per_percent_of_strain": 1.8}, "N": {"coordination": 3.6, "bond_A": 1.937, "bader_charge_e": -2.35, "born_charge_11_33_e": [-2.84, -2.91]}}, "largest_shear_stress_that_the_held_shape_leaves_GPa": 0.6, "effective_polar_frequency_11_33_per_cm": [506, 496], "ions'_part_of_the_permittivity_33": {"linear": 7.39, "between fields of ±1 MV/cm": 7.4}, "with_the_ions_clamped": {"e33_C_per_m2": -0.56, "C33_GPa": 392}, "ions'_part_of_e33_C_per_m2": {"linear": 1.9, "between strains of ±0.5%": 1.89}}}}, "changes": {"from": "AlN with La on 16.7% of the cation sites, stress-free", "the wurtzite phase's static permittivity along c": {"r²SCAN+rVV10": -0.55, "r²SCAN": -0.51, "PBEsol": -0.65, "LDA": -0.6, "HSE06": -0.58, "methods_agree_on_the_sign": "yes"}, "the wurtzite phase's e33, in C/m²": {"r²SCAN+rVV10": 0.16, "r²SCAN": 0.11, "PBEsol": 0.19, "LDA": 0.24, "HSE06": 0.03, "methods_agree_on_the_sign": "yes"}, "the wurtzite phase's d33 with its plane clamped, in pm/V": {"r²SCAN+rVV10": 0.95, "r²SCAN": 0.77, "PBEsol": 1.04, "LDA": 1.23, "HSE06": 0.48, "methods_agree_on_the_sign": "yes"}, "the wurtzite phase's thickness coupling kt², in %": {"r²SCAN+rVV10": 1.7, "r²SCAN": 1.2, "PBEsol": 2.1, "LDA": 2.5, "HSE06": 0.8, "methods_agree_on_the_sign": "yes"}, "the wurtzite phase's C33, in GPa": {"r²SCAN+rVV10": -28, "r²SCAN": -29, "PBEsol": -18, "LDA": -22, "HSE06": -27, "methods_agree_on_the_sign": "yes"}}, "r²SCAN+rVV10_structure_of_the_wurtzite_phase": {"cell_A": [[9.666, 0.0, 0.0], [0.0, 11.161, 0.0], [0.0, 0.0, 10.578]], "fractional_positions": {"Al": "0.0032 0.0121 0.9846; 0.1590 0.2462 0.9855; 0.9991 0.1663 0.2428; 0.1664 0.4158 0.2732; 0.0001 0.0056 0.5001; 0.1621 0.2465 0.4996; 0.9996 0.1678 0.7417; 0.1593 0.4099 0.7284; 0.9999 0.6656 0.2851; 0.1665 0.9173 0.2735; 0.9954 0.4951 0.4971; 0.1648 0.7536 0.5022; 0.0002 0.6650 0.7224; 0.1638 0.9239 0.7303; 0.3328 0.1680 0.2719; 0.4985 0.4186 0.2719; 0.3320 0.0028 0.5033; 0.5004 0.2518 0.5010; 0.3298 0.1713 0.7329; 0.5010 0.4196 0.7307; 0.3322 0.6668 0.2848; 0.4987 0.9159 0.2857; 0.3309 0.4971 0.5023; 0.5019 0.7471 0.5038; 0.3308 0.6677 0.7230; 0.5053 0.9165 0.7243; 0.8365 0.2466 0.9863; 0.6657 0.1671 0.2748; 0.8278 0.4149 0.2601; 0.6704 0.0012 0.4984; 0.8366 0.2497 0.4985; 0.6732 0.1665 0.7280; 0.8281 0.4117 0.7366; 0.6684 0.4937 0.9805; 0.6664 0.6660 0.2732; 0.8356 0.9150 0.2744; 0.6676 0.4970 0.5020; 0.8329 0.7503 0.5026; 0.6699 0.6607 0.7298; 0.8393 0.9209 0.7300", "La": "0.9873 0.4881 0.0077; 0.1603 0.7631 0.0030; 0.3379 0.0089 0.0013; 0.5160 0.2588 0.0013; 0.3184 0.4938 0.9981; 0.5053 0.7384 0.0004; 0.6848 0.0035 0.0107; 0.8381 0.7502 0.9999", "N": "0.9999 0.9962 0.1836; 0.1688 0.2526 0.1842; 0.9988 0.1672 0.4281; 0.1648 0.4110 0.4515; 0.0006 0.0082 0.6770; 0.1609 0.2452 0.6769; 0.9975 0.1707 0.9345; 0.1491 0.3900 0.9031; 0.9992 0.5002 0.2363; 0.1658 0.7489 0.2381; 0.9992 0.6648 0.4624; 0.1632 0.9214 0.4519; 0.9934 0.4947 0.6791; 0.1650 0.7565 0.6806; 0.0065 0.6577 0.8971; 0.1511 0.9421 0.9062; 0.3343 0.9998 0.2337; 0.4997 0.2506 0.2316; 0.3305 0.1697 0.4511; 0.5014 0.4187 0.4510; 0.3344 0.0035 0.6843; 0.5013 0.2509 0.6840; 0.3172 0.1884 0.9106; 0.5119 0.4359 0.9072; 0.3319 0.5020 0.2324; 0.4982 0.7507 0.2361; 0.3318 0.6658 0.4628; 0.4996 0.9163 0.4633; 0.3282 0.4959 0.6829; 0.5042 0.7462 0.6826; 0.3257 0.6705 0.8973; 0.5150 0.9154 0.8996; 0.6658 0.9989 0.2415; 0.8278 0.2484 0.1824; 0.6698 0.1699 0.4528; 0.8270 0.4123 0.4399; 0.6724 0.0015 0.6779; 0.8396 0.2497 0.6775; 0.6940 0.1707 0.9031; 0.8057 0.3964 0.9189; 0.6643 0.5011 0.1858; 0.8346 0.7484 0.2334; 0.6680 0.6619 0.4519; 0.8395 0.9177 0.4519; 0.6688 0.4960 0.6773; 0.8318 0.7523 0.6828; 0.6800 0.6394 0.9053; 0.8645 0.9287 0.9059"}}, "notes_on_the_results": {"doubts": ["The wurtzite phase's softest strain has a modulus of 7 GPa in r²SCAN+rVV10, 12 GPa in r²SCAN, 12 GPa in PBEsol, 10 GPa in LDA and 13 GPa in HSE06, so the constants d that involve it are uncertain."]}, "run_times": ["one phase's search with PET-MAD, and its r²SCAN+rVV10 relaxations in our DFT code, 2 runs (96 atoms): 212 to 354 s each on 4 vCPUs (AMD EPYC).", "r²SCAN+rVV10 relaxations and responses to fields and strains, for 1 phase, in our DFT code (96 atoms): 1,730 s on 16 vCPUs (Intel Xeon 6975P-C).", "the phases relaxed again in r²SCAN, in our DFT code, with steps from PET-MAD (96 atoms): 68 s on 8 vCPUs (Intel Xeon).", "r²SCAN relaxations and responses to fields and strains, for 1 phase, in our DFT code (96 atoms): 436 s on 16 vCPUs (AMD EPYC).", "the phases relaxed again in PBEsol, in our DFT code, with steps from PET-MAD (96 atoms): 318 s on 8 vCPUs (Intel Xeon).", "PBEsol relaxations and responses to fields and strains, for 1 phase, in our DFT code (96 atoms): 816 s on 16 vCPUs (Intel Xeon).", "the phases relaxed again in LDA, in our DFT code, with steps from PET-MAD (96 atoms): 86 s on 8 vCPUs (Intel Xeon).", "LDA relaxations and responses to fields and strains, for 1 phase, in our DFT code (96 atoms): 330 s on 16 vCPUs (AMD EPYC).", "HSE06 relaxations and responses to fields and strains, for 1 phase, in our DFT code (96 atoms): 4,161 s on 16 vCPUs (AMD EPYC)."]}